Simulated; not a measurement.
{"material": "amorphous SiO₂ on monolayer WS₂", "family": "amorphous insulators on monolayer channels", "design": {"channel": "WS2", "host": "Si", "guest": "Si", "share": 0.1, "nitrogen": 0}, "what": "one periodic stack of amorphous SiO₂ and monolayer WS₂, with two interfaces", "formula": "W12H8O88S24Si42", "method": "A stack is periodic, with one perfect trigonal prismatic sheet of 12 formula units between the two faces of a film of the insulator. The film was melted and quenched alone by the learned potential PET-MAD, with every mass set to 25 u, and four hydrogens on each face, which extra anions balance (two H₂O in an oxide). Restraints kept it within 21 Å, the anions apart, and each hydrogen on an anion near its face. That potential, with D3's dispersion, laid the sheet on the film and set the stack's height. Then r²SCAN+rVV10 relaxed its atoms for up to about eight steps at Γ, and r²SCAN at one other k-point lined up the sheet and the film's middle by the potentials at their atoms. The insulator's edges are medians over 6 cells of the glass alone, which PET-MAD quenched and r²SCAN relaxed. They are from PBE0 with 1/ε∞ of exact exchange, in one snapshot of PET-MAD's zero-point and 300 K vibrations. The sheet is cut from the 2H crystal, as r²SCAN+rVV10 relaxes that. Its edges are the free sheet's in HSE06, each moved as spin–orbit coupling moves r²SCAN's. The code is our DFT code, but for the crystal, the spin–orbit shifts and the glass's ε∞, which are VASP's.", "check_against_measurements": {"summary": "This method failed its check, against 20 barriers for holes by photoemission on MoS₂ and WS₂ of one or more layers. A change of insulator was 1.31 eV off (root mean square), where 0.5 was allowed and predicting no change gives 1.28. The values were 1.0 eV off, and the worst, one each of TiO₂ and ZnO, 2.5 eV. Three changes of channel on silica were 0.95 eV off, against 0.57. Six conduction edges by internal photoemission were from 0.4 eV too low to 1.4 eV too high. These figures are from before hydrogen was tethered to the anions in the melt. The channel's gap, which the barrier for electrons subtracts, is unchecked, as are the density, the permittivity and the bonds.", "properties": {}}, "caveats": ["The barriers rest on the dipoles of the film's faces, which the potential and the assumed amount of hydrogen set, and the standard errors leave that out. The potential feels no long-range field, and nothing keeps a film unpolarised. So a stack's barriers are for the film's middle, between faces whose own can differ by 2 eV. An insulator that is grown on a sheet may meet it quite differently, and its screening of the sheet's gap isn't included.", "A stack has a gap if r²SCAN gives it over 0.3 eV at its one k-point. The others are averaged in, and the mean is unsound if they are the majority.", "By our own rule, a cell is partly crystallised if its cations' strongest Bragg peak is over half a perfect crystal's. Glassy ones have 0.15 to 0.4 of it, and some lie between.", "The hybrid's gaps of these glasses can miss those of real films by about 2 eV either way. Silica's is 9.9 eV against a measured 8.9 (Afanas'ev and Stesmans, 2000).", "The quick quench leaves defects in some films, such as molecules of water, or silicon with under four anions."], "against_photoemission": "In this design's mean, the barrier for holes is 0.62 eV above one group's measured value. In this design's estimate for four sheets, against channels of more than one layer, the insulator's conduction edge over the channel's valence edge is 0.86 eV above one group's measured value, and the barrier for holes is 0.50 eV above one group's measured value.", "this_stack": {"electron_barrier_ev": 3.652, "hole_barrier_ev": 4.087, "r2scan_gap_at_one_k_point_ev": 0.376}, "mean_of_all_stacks": {"electron_barrier_ev": 3.15, "hole_barrier_ev": 4.59, "percent_with_a_gap": 81.25}, "partly_crystallised": false, "strongest_bragg_peak_of_the_cations": 0.202, "closest_pair_across_without_hydrogen": {"atoms": "S–O", "angstrom": 3.02}, "hydrogens_on_no_anion": 0, "quench_ps": 13.8, "structure_from_learned_potential": {"lattice_angstrom": [[10.97, 0.0, 0.0], [-5.485, 9.5, 0.0], [0.0, 0.0, 27.505]], "sites_fractional": [["W", 0.1483, 0.6448, 0.0535], ["S", 0.815, 0.312, 0.9968], ["S", 0.8158, 0.3117, 0.1103], ["W", 0.3165, 0.9787, 0.0531], ["S", 0.9819, 0.645, 0.9968], ["S", 0.9827, 0.646, 0.1107], ["W", 0.1486, 0.1447, 0.0524], ["S", 0.813, 0.8088, 0.998], ["S", 0.8159, 0.8118, 0.1108], ["W", 0.3153, 0.4778, 0.053], ["S", 0.9805, 0.1443, 0.9967], ["S", 0.9832, 0.1452, 0.1097], ["W", 0.4825, 0.8115, 0.0536], ["S", 0.149, 0.4786, 0.9965], ["S", 0.1495, 0.4783, 0.11], ["W", 0.4822, 0.3113, 0.0532], ["S", 0.1487, 0.9768, 0.9965], ["S", 0.1496, 0.9797, 0.1091], ["W", 0.6479, 0.6435, 0.0544], ["S", 0.3162, 0.3118, 0.9959], ["S", 0.3136, 0.3095, 0.1088], ["W", 0.8148, 0.9776, 0.0539], ["S", 0.4833, 0.6451, 0.9969], ["S", 0.4807, 0.6441, 0.1105], ["W", 0.6489, 0.1451, 0.0536], ["S", 0.3161, 0.8113, 0.9969], ["S", 0.3158, 0.8122, 0.11], ["W", 0.8158, 0.4787, 0.0539], ["S", 0.4833, 0.1455, 0.9965], ["S", 0.482, 0.1453, 0.1101], ["W", 0.9819, 0.8106, 0.0536], ["S", 0.6495, 0.4791, 0.9971], ["S", 0.6477, 0.4768, 0.1107], ["W", 0.982, 0.3121, 0.0533], ["S", 0.649, 0.9781, 0.9969], ["S", 0.6487, 0.9787, 0.1105], ["Si", 0.1747, 0.0, 0.5502], ["Si", 0.8041, 0.5309, 0.6316], ["O", 0.0005, 0.299, 0.6767], ["O", 0.6745, 0.4932, 0.4881], ["O", 0.0315, 0.6851, 0.443], ["O", 0.3034, 0.8683, 0.3344], ["O", 0.3219, 0.0302, 0.5756], ["O", 0.6754, 0.5402, 0.7996], ["Si", 0.328, 0.0719, 0.7983], ["Si", 0.6138, 0.2454, 0.2694], ["O", 0.8909, 0.9351, 0.6549], ["O", 0.8171, 0.0223, 0.3146], ["O", 0.4163, 0.4285, 0.2044], ["Si", 0.2513, 0.6512, 0.5961], ["O", 0.3065, 0.8358, 0.4649], ["O", 0.6666, 0.9883, 0.6573], ["O", 0.3817, 0.8369, 0.8812], ["Si", 0.6745, 0.5736, 0.857], ["O", 0.9083, 0.2728, 0.5856], ["O", 0.2836, 0.3706, 0.4744], ["O", 0.8142, 0.5712, 0.8803], ["O", 0.0761, 0.1083, 0.4536], ["O", 0.3853, 0.6608, 0.717], ["O", 0.7175, 0.7392, 0.8648], ["O", 0.3272, 0.2213, 0.8099], ["O", 0.6279, 0.7407, 0.6734], ["O", 0.7832, 0.6173, 0.4041], ["O", 0.3301, 0.2254, 0.3647], ["O", 0.7974, 0.9406, 0.4913], ["Si", 0.9831, 0.3804, 0.6299], ["O", 0.8508, 0.0496, 0.4063], ["O", 0.0849, 0.1911, 0.3402], ["O", 0.2676, 0.068, 0.7436], ["O", 0.4807, 0.0909, 0.8017], ["Si", 0.3825, 0.3179, 0.2486], ["O", 0.1785, 0.9295, 0.404], ["O", 0.1363, 0.477, 0.7496], ["Si", 0.4281, 0.2089, 0.4047], ["O", 0.9709, 0.8117, 0.8371], ["Si", 0.2259, 0.8349, 0.6686], ["O", 0.0179, 0.0733, 0.2526], ["Si", 0.9524, 0.6451, 0.8467], ["O", 0.5227, 0.554, 0.4291], ["Si", 0.3043, 0.2336, 0.7494], ["O", 0.4533, 0.3366, 0.7241], ["O", 0.5402, 0.2816, 0.5492], ["Si", 0.8275, 0.0561, 0.7795], ["O", 0.6545, 0.4569, 0.6599], ["O", 0.931, 0.5777, 0.7938], ["O", 0.3945, 0.9364, 0.6763], ["O", 0.0169, 0.724, 0.3481], ["O", 0.788, 0.3379, 0.5143], ["O", 0.4027, 0.6958, 0.6208], ["Si", 0.4874, 0.3859, 0.6672], ["Si", 0.6933, 0.4054, 0.5309], ["O", 0.1261, 0.905, 0.6699], ["O", 0.5293, 0.3298, 0.2635], ["Si", 0.9841, 0.8636, 0.6385], ["O", 0.78, 0.9467, 0.7355], ["O", 0.6584, 0.2088, 0.2175], ["O", 0.616, 0.1428, 0.7163], ["Si", 0.7054, 0.0499, 0.3944], ["O", 0.5133, 0.8105, 0.5093], ["O", 0.6987, 0.0741, 0.7981], ["O", 0.4045, 0.2509, 0.6322], ["Si", 0.3515, 0.7315, 0.4903], ["O", 0.7743, 0.5159, 0.5742], ["Si", 0.1645, 0.8413, 0.4536], ["O", 0.7196, 0.3259, 0.787], ["Si", 0.458, 0.1756, 0.5933], ["Si", 0.8315, 0.2255, 0.5332], ["O", 0.9059, 0.4711, 0.3827], ["O", 0.5184, 0.0928, 0.2947], ["O", 0.348, 0.1765, 0.4567], ["O", 0.1757, 0.7169, 0.7115], ["O", 0.8942, 0.4556, 0.6466], ["Si", 0.2562, 0.79, 0.8432], ["O", 0.952, 0.2121, 0.767], ["Si", 0.8699, 0.878, 0.8598], ["Si", 0.0705, 0.318, 0.7297], ["O", 0.5734, 0.9434, 0.3588], ["O", 0.6325, 0.0209, 0.4481], ["O", 0.2305, 0.9256, 0.8282], ["O", 0.2567, 0.6575, 0.5379], ["O", 0.0854, 0.8833, 0.2195], ["O", 0.9567, 0.9529, 0.9079], ["O", 0.1987, 0.7557, 0.6165], ["O", 0.9646, 0.279, 0.2749], ["Si", 0.6555, 0.9548, 0.4978], ["O", 0.5288, 0.4691, 0.8835], ["O", 0.8862, 0.6955, 0.6444], ["O", 0.278, 0.1536, 0.234], ["O", 0.4605, 0.0887, 0.3881], ["O", 0.1032, 0.6845, 0.8686], ["O", 0.6923, 0.0707, 0.5403], ["Si", 0.6404, 0.5064, 0.4321], ["O", 0.1358, 0.9074, 0.5014], ["Si", 0.5601, 0.0484, 0.6673], ["O", 0.2038, 0.1568, 0.5362], ["Si", 0.9177, 0.0777, 0.4606], ["Si", 0.9334, 0.6257, 0.3947], ["O", 0.5779, 0.3533, 0.4069], ["O", 0.2784, 0.4313, 0.3817], ["O", 0.4251, 0.489, 0.6577], ["Si", 0.8467, 0.3464, 0.3439], ["O", 0.3269, 0.6172, 0.4494], ["O", 0.5695, 0.1436, 0.6214], ["O", 0.7487, 0.352, 0.3016], ["Si", 0.4636, 0.9958, 0.3431], ["Si", 0.9729, 0.141, 0.2964], ["O", 0.9939, 0.3686, 0.3183], ["O", 0.1461, 0.9753, 0.3084], ["O", 0.3133, 0.365, 0.2916], ["O", 0.1894, 0.2707, 0.731], ["Si", 0.4592, 0.6477, 0.6672], ["Si", 0.3545, 0.4933, 0.4335], ["O", 0.2841, 0.7216, 0.7961], ["Si", 0.1611, 0.8748, 0.3476], ["Si", 0.2453, 0.6437, 0.7431], ["Si", 0.6311, 0.1613, 0.7743], ["O", 0.0383, 0.9192, 0.5844], ["Si", 0.2503, 0.3052, 0.3451], ["Si", 0.1326, 0.0196, 0.2533], ["O", 0.1411, 0.4938, 0.6137], ["O", 0.878, 0.9929, 0.823], ["O", 0.7557, 0.2054, 0.3743], ["Si", 0.2279, 0.2049, 0.4798], ["Si", 0.7435, 0.9056, 0.6788], ["O", 0.9289, 0.2126, 0.4909], ["Si", 0.7706, 0.487, 0.7669], ["H", 0.1002, 0.9003, 0.1849], ["H", 0.7349, 0.283, 0.1996], ["H", 0.7448, 0.9837, 0.2902], ["H", 0.3534, 0.4653, 0.2017], ["H", 0.9483, 0.0253, 0.9252], ["H", 0.461, 0.3899, 0.8643], ["H", 0.0763, 0.8788, 0.832], ["H", 0.3616, 0.8339, 0.9158]]}, "structure_after_r2scan": {"lattice_angstrom": [[10.97, 0.0, 0.0], [-5.485, 9.5, 0.0], [0.0, 0.0, 27.505]], "sites_fractional": [["W", 0.1267, 0.6125, 0.0532], ["S", 0.7934, 0.2796, 0.9963], ["S", 0.7941, 0.2799, 0.1101], ["W", 0.2947, 0.9465, 0.0531], ["S", 0.96, 0.6123, 0.9959], ["S", 0.9604, 0.6127, 0.1103], ["W", 0.1269, 0.1128, 0.0525], ["S", 0.7913, 0.7767, 0.9967], ["S", 0.7936, 0.779, 0.1106], ["W", 0.2934, 0.4457, 0.053], ["S", 0.9592, 0.1139, 0.9968], ["S", 0.9606, 0.1127, 0.1101], ["W", 0.4608, 0.7793, 0.0533], ["S", 0.127, 0.4462, 0.996], ["S", 0.1274, 0.4464, 0.1104], ["W", 0.4602, 0.279, 0.0531], ["S", 0.1275, 0.9452, 0.996], ["S", 0.1271, 0.9464, 0.1091], ["W", 0.6262, 0.6115, 0.0538], ["S", 0.2941, 0.2797, 0.9956], ["S", 0.2922, 0.2776, 0.1096], ["W", 0.7928, 0.9451, 0.0534], ["S", 0.4607, 0.6124, 0.9962], ["S", 0.4594, 0.6124, 0.1103], ["W", 0.6269, 0.1126, 0.0534], ["S", 0.2941, 0.7794, 0.9964], ["S", 0.2937, 0.7794, 0.1102], ["W", 0.7935, 0.4463, 0.0532], ["S", 0.461, 0.1129, 0.996], ["S", 0.4603, 0.1128, 0.1105], ["W", 0.9595, 0.7784, 0.053], ["S", 0.6271, 0.4461, 0.9963], ["S", 0.6265, 0.4446, 0.1106], ["W", 0.9606, 0.2804, 0.0533], ["S", 0.6269, 0.946, 0.9962], ["S", 0.6269, 0.946, 0.1105], ["Si", 0.1825, 0.0122, 0.5508], ["Si", 0.8104, 0.541, 0.631], ["O", 0.0033, 0.3057, 0.6769], ["O", 0.6818, 0.5017, 0.488], ["O", 0.0378, 0.6939, 0.4442], ["O", 0.3099, 0.875, 0.3356], ["O", 0.3306, 0.0425, 0.5751], ["O", 0.691, 0.5567, 0.7955], ["Si", 0.334, 0.0817, 0.7974], ["Si", 0.6171, 0.2538, 0.2719], ["O", 0.8948, 0.9443, 0.6552], ["O", 0.8233, 0.0226, 0.3159], ["O", 0.427, 0.4284, 0.2036], ["Si", 0.257, 0.6619, 0.5969], ["O", 0.3129, 0.8441, 0.4666], ["O", 0.6714, 0.9994, 0.6573], ["O", 0.3857, 0.8486, 0.8799], ["Si", 0.6782, 0.5763, 0.8525], ["O", 0.9194, 0.2859, 0.5849], ["O", 0.2877, 0.3795, 0.4732], ["O", 0.8165, 0.5764, 0.8788], ["O", 0.0822, 0.1155, 0.4535], ["O", 0.3908, 0.6735, 0.7176], ["O", 0.7152, 0.74, 0.8634], ["O", 0.3315, 0.2307, 0.8084], ["O", 0.6322, 0.7517, 0.6739], ["O", 0.7907, 0.6266, 0.4043], ["O", 0.3387, 0.2382, 0.3644], ["O", 0.8038, 0.9475, 0.492], ["Si", 0.9886, 0.3903, 0.6306], ["O", 0.855, 0.0543, 0.4071], ["O", 0.089, 0.198, 0.3426], ["O", 0.2773, 0.0788, 0.742], ["O", 0.4861, 0.1008, 0.8021], ["Si", 0.3859, 0.3218, 0.2494], ["O", 0.1865, 0.938, 0.4054], ["O", 0.1425, 0.4857, 0.7489], ["Si", 0.4355, 0.2194, 0.4044], ["O", 0.9701, 0.8159, 0.835], ["Si", 0.2312, 0.8457, 0.6683], ["O", 0.0271, 0.0815, 0.2542], ["Si", 0.9546, 0.6486, 0.8448], ["O", 0.5292, 0.5614, 0.4289], ["Si", 0.3118, 0.2436, 0.7478], ["O", 0.4609, 0.3475, 0.7227], ["O", 0.5483, 0.2957, 0.5504], ["Si", 0.8324, 0.0668, 0.7804], ["O", 0.6532, 0.4678, 0.6528], ["O", 0.9428, 0.5823, 0.7932], ["O", 0.3996, 0.9472, 0.6762], ["O", 0.0248, 0.7323, 0.3493], ["O", 0.7899, 0.3409, 0.513], ["O", 0.4089, 0.7086, 0.6213], ["Si", 0.4903, 0.3972, 0.6659], ["Si", 0.7023, 0.4151, 0.5311], ["O", 0.1312, 0.9155, 0.6698], ["O", 0.5288, 0.335, 0.2699], ["Si", 0.9892, 0.8745, 0.6386], ["O", 0.7838, 0.9591, 0.7357], ["O", 0.6608, 0.2279, 0.2182], ["O", 0.6213, 0.1519, 0.7177], ["Si", 0.7105, 0.0563, 0.3959], ["O", 0.5201, 0.8186, 0.5104], ["O", 0.7071, 0.0891, 0.7994], ["O", 0.4034, 0.2595, 0.6318], ["Si", 0.3584, 0.7394, 0.4913], ["O", 0.792, 0.5273, 0.5725], ["Si", 0.1712, 0.8499, 0.455], ["O", 0.7241, 0.3403, 0.788], ["Si", 0.4644, 0.1885, 0.5942], ["Si", 0.8388, 0.2341, 0.5335], ["O", 0.9136, 0.4791, 0.3841], ["O", 0.5265, 0.0981, 0.2954], ["O", 0.3554, 0.1873, 0.4563], ["O", 0.1801, 0.7255, 0.7102], ["O", 0.8969, 0.4623, 0.6461], ["Si", 0.2572, 0.8, 0.8429], ["O", 0.9622, 0.2201, 0.7679], ["Si", 0.867, 0.8782, 0.8585], ["Si", 0.0764, 0.3262, 0.7296], ["O", 0.5783, 0.9494, 0.3608], ["O", 0.6392, 0.0298, 0.4497], ["O", 0.2335, 0.9361, 0.8271], ["O", 0.2625, 0.6626, 0.5385], ["O", 0.0889, 0.8851, 0.2233], ["O", 0.9511, 0.9477, 0.9079], ["O", 0.2055, 0.769, 0.6155], ["O", 0.9672, 0.2816, 0.277], ["Si", 0.6628, 0.9628, 0.4992], ["O", 0.5305, 0.4685, 0.8777], ["O", 0.8932, 0.7066, 0.642], ["O", 0.2855, 0.1569, 0.2346], ["O", 0.4666, 0.098, 0.3882], ["O", 0.1061, 0.6966, 0.8694], ["O", 0.7013, 0.0784, 0.5419], ["Si", 0.6477, 0.5148, 0.4321], ["O", 0.1423, 0.9173, 0.5022], ["Si", 0.566, 0.0604, 0.6685], ["O", 0.2118, 0.1685, 0.5358], ["Si", 0.9238, 0.0844, 0.4612], ["Si", 0.9408, 0.6341, 0.3957], ["O", 0.5867, 0.3622, 0.4067], ["O", 0.2862, 0.4436, 0.3806], ["O", 0.4261, 0.4995, 0.6579], ["Si", 0.8525, 0.3537, 0.3455], ["O", 0.3367, 0.6287, 0.4493], ["O", 0.5754, 0.1571, 0.6227], ["O", 0.7541, 0.3594, 0.3035], ["Si", 0.4701, 0.0027, 0.344], ["Si", 0.978, 0.1443, 0.2984], ["O", 0.999, 0.3753, 0.3194], ["O", 0.1548, 0.9854, 0.3104], ["O", 0.3098, 0.3683, 0.2902], ["O", 0.1972, 0.2811, 0.7291], ["Si", 0.4637, 0.659, 0.668], ["Si", 0.3613, 0.5032, 0.4328], ["O", 0.2848, 0.7307, 0.7958], ["Si", 0.1688, 0.883, 0.3491], ["Si", 0.2481, 0.653, 0.743], ["Si", 0.6395, 0.1777, 0.7758], ["O", 0.0464, 0.9354, 0.5849], ["Si", 0.2549, 0.3143, 0.345], ["Si", 0.1401, 0.0257, 0.2549], ["O", 0.1474, 0.5066, 0.6162], ["O", 0.8795, 0.9984, 0.8233], ["O", 0.7625, 0.2119, 0.3755], ["Si", 0.2342, 0.2144, 0.4793], ["Si", 0.7479, 0.9166, 0.6793], ["O", 0.9354, 0.2196, 0.4911], ["Si", 0.7852, 0.5007, 0.7594], ["H", 0.0964, 0.8936, 0.1883], ["H", 0.7485, 0.3003, 0.205], ["H", 0.7549, 0.9683, 0.2915], ["H", 0.3756, 0.4772, 0.1997], ["H", 0.9529, 0.0292, 0.922], ["H", 0.464, 0.3909, 0.8576], ["H", 0.0741, 0.8859, 0.8307], ["H", 0.3656, 0.8405, 0.9144]]}, "definitions": "The barrier for holes is the channel's valence edge less the insulator's, and that for electrons is the insulator's conduction edge less the channel's. By our own rule, the glass's valence edge passes over one filled level for every 20 anions, which in oxides usually puts it 0.2 to 0.7 eV under the highest, and with nitrogen can put it further. Its conduction edge passes over up to as many empty levels that are spread over fewer than ten atoms.", "run_times": ["r²SCAN and HSE06 on the channel in our DFT code, 2 runs (3 to 12 atoms): 22 to 28 s each on 16 vCPUs (AMD EPYC, Intel Xeon).", "melt, quench and vibrations of the glass with PET-MAD, 6 runs (117 atoms): 2,438 to 2,602 s each on 4 vCPUs (AMD EPYC).", "r²SCAN relaxation of the glass in our DFT code, 6 runs (117 atoms): 114 to 294 s each on 16 vCPUs (AMD EPYC, Intel Xeon).", "levels of the glass in our DFT code, once with HSE06 and twice with dielectric-dependent PBE0, 6 runs (117 atoms): 205 to 374 s each on 16 vCPUs (AMD EPYC, Intel Xeon).", "melt and quench of the film with PET-MAD, 16 runs (138 atoms): 1,742 to 2,291 s each on 4 vCPUs (AMD EPYC).", "relaxation of the sheet on the film with PET-MAD and D3, 16 runs (174 atoms): 296 to 808 s each on 4 vCPUs (AMD EPYC, Intel Xeon).", "r²SCAN+rVV10 relaxation of the stack in our DFT code, 16 runs (174 atoms): 62 to 359 s each on 16 vCPUs (AMD EPYC, Intel Xeon)."]}